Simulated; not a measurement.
{"formula": "MgAg4Sn", "space_group": "C2/m", "property": "relaxed structure and formation energy", "method": {"name": "r²SCAN", "program": "dft", "known_error": "On alloys and other crystals with few anions or none in our tests, it missed measured formation enthalpies by 0.05 eV per atom and volumes by 1.5% on average. Its competing phases and elements may have used any of our builds. Put on one zero, their energies agreed within 0.13 meV per atom in nine of ten, but about one magnetic run in fifty ended in another state."}, "notes": ["A learned potential took the relaxation's first steps, and DFT finished it. No distortion of lower symmetry was looked for, except any that an order of spins or orbitals brings, so the crystal may be unstable against one.", "The values with spin–orbit coupling rest on a further run, with no atom moved. All the others leave it out.", "The hull is built from a list of measured and predicted phases of these elements, in the same method. Most of those were relaxed by a learned potential and then loosely by DFT, which in a few left the potential's cell as it was.", "In our tests the cohesive energies of 22 transition metals missed by 0.4 eV per atom on average, and a compound carries its elements' errors in proportion.", "The states at the Fermi level are averaged over about 0.1 eV.", "A label such as Ag1 counts that element's sites, in the structure's order.", "The formation energy is relative to hcp Mg, fcc Ag and grey Sn.", "r²SCAN puts grey tin, the reference for Sn, about 0.1 eV per atom too far below white tin, the metal (against the real difference in Mehl et al., arXiv:2010.07168). So a metal's formation energy can be about 0.1 eV too high for each Sn atom, as our fit to measured intermetallics also finds, with a wide scatter. That changes its energy above the hull only where elemental Sn is a competing phase."], "values": {"formation_energy_eV_per_atom": -0.058, "energy_above_hull_meV_per_atom": 29, "cohesive_energy_eV_per_atom": 2.8, "band_gap_eV": 0.0, "states_at_fermi_level_per_eV_per_atom": 0.25, "unenhanced_sommerfeld_coefficient_mJ_per_K2_per_mol_of_atoms": 0.58, "density_g_per_cm3": 8.58, "volume_Å3_per_atom": 18.54, "magnetic_order": "none", "formation_energy_with_spin_orbit_eV_per_atom": -0.058, "band_gap_with_spin_orbit_eV": 0.0, "states_at_fermi_level_with_spin_orbit_per_eV_per_atom": 0.25, "dimensions_of_bonding": 3, "is_polar": false, "nearest_neighbours_Å": {"Mg–Ag": 2.89, "Ag–Ag": 2.91, "Ag–Sn": 2.93}, "neighbours": {"Mg": "10 Ag (4 at 2.89, 2 at 2.95 and 4 at 2.97 Å) and 2 Sn at 3.04 Å [cuboctahedron]", "Ag1": "7 Ag at 2.91 to 3.17 Å, 3 Sn (1 at 2.93 and 2 at 2.97 Å) and 2 Mg at 2.97 Å [cuboctahedron]", "Ag2": "3 Mg (2 at 2.89 and 1 at 2.95 Å), 7 Ag at 2.91 to 3.17 Å and 2 Sn at 3.03 Å [cuboctahedron]", "Sn": "10 Ag (2 at 2.93, 4 at 2.97 and 4 at 3.03 Å) and 2 Mg at 3.04 Å [cuboctahedron]"}, "lowest_mixture_of_other_formulas": [{"formula": "Mg3Ag13", "space_group": "P4mm", "share_of_atoms": 0.667, "formation_energy_eV_per_atom": -0.098, "structure_is_by_analogy": true}, {"formula": "MgAg3", "space_group": "Cmcm", "share_of_atoms": 0.167, "formation_energy_eV_per_atom": -0.13, "structure_is_by_analogy": true}, {"formula": "Sn", "share_of_atoms": 0.167}], "energy_above_that_mixture_meV_per_atom": 29}, "structure": {"cell": {"a": 9.244, "b": 4.141, "c": 6.076, "beta": 106.95}, "sites": [["Mg", "2a", 0, 0, 0], ["Ag", "4i", 0.3312, 0, 0.6752], ["Ag", "4i", 0.3341, 0, 0.1551], ["Sn", "2c", 0, 0, 0.5]], "relaxed_in": "r²SCAN", "before_relaxation": {"source": "a calculated one from the Alexandria database", "space_group": "C2/m", "cell": {"a": 9.388, "b": 4.08, "c": 6.254, "beta": 106.8}, "sites": [["Mg", "2a", 0, 0, 0], ["Ag", "4i", 0.332, 0, 0.6754], ["Ag", "4i", 0.3332, 0, 0.1541], ["Sn", "2c", 0, 0, 0.5]]}}, "notes_on_the_results": {"notes": ["Learned potentials relaxed some other structures of this formula and put them higher, and DFT didn't calculate them. The nearest is in space group F-43m, and is estimated to lie about 60 meV per atom higher.", "The relaxed crystal is itself among the listed phases, one from Alexandria.", "No lower state came from starting with parallel or opposed spins."]}, "run_times": {"relaxation_and_ground_state": ["The learned potential PET-MAD, first guess at the structure, which DFT may not use (6 atoms): 15 s on 4 vCPUs (AMD EPYC).", "r²SCAN single point, 6 runs (6 atoms): from 9 s (288 k-points, light settings) to 21 s (864 k-points) on 4 vCPUs (AMD EPYC), summing to 78 s.", "r²SCAN single point, 4 runs (12 atoms, 144 k-points, spin-polarised, light settings): 9 to 19 s each on 16 vCPUs (AMD EPYC), summing to 47 s.", "r²SCAN relaxation, 2 runs (6 atoms): 10 s (400 k-points, 5 steps) and 16 s (864 k-points, 6 steps) on 16 vCPUs (AMD EPYC).", "r²SCAN single point with band energies (6 atoms, 450 k-points, bands at 546 k-points): 9 s on 16 vCPUs (AMD EPYC).", "r²SCAN single point with density of states (6 atoms, 192 k-points, 1,536-point k-mesh for the density of states): 5 s on 16 vCPUs (AMD EPYC).", "r²SCAN+SOC single point with density of states (6 atoms, 192 k-points, 1,536-point k-mesh for the density of states): 25 s on 16 vCPUs (AMD EPYC).", "Together these used 36 vCPU-minutes."]}}